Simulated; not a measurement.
{"formula": "NaCaBiO3", "space_group": "C2/c", "property": "spin–orbit splittings at the band edges", "method": {"name": "r²SCAN with spin–orbit coupling", "program": "dft", "known_error": "In our tests on 11 semiconductors with no atom heavier than tellurium, r²SCAN's split-off energies were typically 5% under the measured ones (in Carrier and Wei, arXiv:cond-mat/0403409), while its gaps are usually too narrow, and its spin splittings have had only one test against measurement (Sakano et al., arXiv:1205.3005)."}, "notes": ["The bands, and so the gap, were made self-consistent with spin–orbit coupling, with no atom moved.", "The crystal has an inversion, which with time reversal keeps every level twofold, so no band's spins are split.", "Coordinates of k are in the reciprocal axes of the conventional cell.", "The remaining notes are on the crystal's structure and ground state.", "With spin–orbit coupling a gap in r²SCAN is usually too narrow, so it needn't be nearer the real one than the gap without."], "structure": {"cell": {"a": 6.004, "b": 10.223, "c": 5.993, "beta": 110.71}, "sites": [["Na", "4e", 0, 0.5792, 0.25], ["Ca", "4e", 0, 0.2552, 0.25], ["Bi", "4e", 0, 0.9126, 0.25], ["O", "4c", 0.25, 0.25, 0], ["O", "8f", 0.2348, 0.0901, 0.5008]], "relaxed_in": "r²SCAN", "starting_structure": "a calculated one, made by putting other elements into a structure from the Materials Project or the Crystallography Open Database and relaxing it with the learned potential PET-OMat"}, "values": {"r²SCAN_gap_without_the_coupling_eV": 2.56, "r²SCAN_gap_with_the_coupling_eV": 1.84, "valence_top_at": "Γ", "conduction_bottom_at": "zone-boundary point k = (0, 1, 0)", "valence_spin_splitting_meV": 0, "valence_spin_splitting_coefficient_α_eV_Å": 0, "conduction_spin_splitting_meV": 0, "conduction_spin_splitting_coefficient_α_eV_Å": 0}, "ground_state": {"method": "r²SCAN", "program": "dft", "energy_above_hull_meV_per_atom": 39, "magnetic_order": "none"}, "notes_on_the_results": {"notes": ["Without the coupling, neither edge is a threefold level that lies clear of the other bands, so no split-off energy is given.", "The remaining notes are on the crystal's structure and ground state.", "Without spin–orbit coupling, a wide gap in r²SCAN of an oxide of Bi is typically within about 10% of the measured edge of absorption."]}, "run_times": {"this_property": ["r²SCAN+SOC single point with band energies (12 atoms, 63 k-points, with a search for the band edges over many further k-points): 41 s on 16 vCPUs (Intel Xeon)."]}}